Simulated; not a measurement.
{"material": "amorphous Hf₆₇Si₁₄Ba₁₃Al₆ oxide", "nominal_atomic_percent": {"Al": 2.11, "Ba": 4.58, "Hf": 23.59, "O": 64.79, "Si": 4.93}, "how_its_cells_were_made": "The learned potential PET-MAD-S 1.6 cooled 6 melts of about 100 atoms (starting temperature 4000 to 4500 K) at 89 to 99 K/ps, with its pressure corrected to DFT's, to 45% of their starting temperature, and then to 300 K in a few ps. VASP, in r²SCAN+rVV10 without spin, then relaxed each glass's atoms and volume at 0 K. Springs kept the hot anions from pairing. So fast a quench leaves more disorder than a real glass has, and the composition may really crystallise or unmix.", "cell": "Number 1 of 6. One cell's values scatter about the glass's.", "atoms_in_the_cell": {"Al": 2, "Ba": 5, "Hf": 24, "O": 66, "Si": 5}, "structure": {"method": "A learned potential's quench, last relaxed in r²SCAN+rVV10 by our DFT code.", "cubic_cell_side_angstrom": 11.212, "positions_angstrom": {"Al": [[6.84, 9.33, 6.51], [10.9, 9.17, 4.92]], "Ba": [[6.05, 5.97, 3.34], [4.16, 5.21, 7.85], [3.1, 9.12, 7.21], [9.01, 5.14, 6.37], [6.04, 10.14, 3.17]], "Hf": [[8.34, 8.37, 0.48], [1.3, 2.11, 1.31], [8.8, 3.19, 1.06], [7.83, 4.9, 9.79], [4.14, 7.49, 0.44], [1.75, 6.07, 5.23], [8.55, 1.41, 8.8], [4.4, 1.92, 2.57], [0.16, 0.28, 6.87], [3.14, 2.24, 9.91], [10.84, 3.43, 9.52], [2.29, 10.2, 0.81], [2.08, 0.09, 4.06], [0.43, 3.18, 4.27], [5.62, 11.06, 10.7], [9.86, 9.01, 8.36], [9.69, 0.16, 2.5], [6.43, 7.73, 9.01], [4.98, 4.26, 0.49], [11.08, 0.16, 10.22], [2.85, 8.24, 3.52], [2.77, 2.26, 6.3], [0.29, 7.58, 0.17], [10.05, 5.59, 2.58]], "O": [[5.22, 3.71, 2.42], [2.72, 0.64, 2.07], [8.82, 10.15, 1.23], [8.95, 6.63, 4.13], [6.89, 0.9, 9.56], [3.2, 5.47, 0.78], [8.81, 0.49, 4.32], [4.53, 3.76, 9.83], [3.45, 7.16, 5.23], [7.73, 6.81, 10.4], [9.63, 4.6, 10.72], [4.51, 8.06, 2.42], [3.08, 1.87, 4.24], [5.61, 6.13, 0.81], [8.43, 1.53, 1.96], [6.33, 10.97, 6.1], [1.62, 9.72, 2.71], [5.46, 0.68, 1.27], [2.59, 2.97, 8.15], [0.93, 7.95, 4.76], [9.87, 8.3, 10.3], [0.63, 5.82, 1.38], [10.41, 7.11, 7.73], [7.92, 8.84, 7.86], [6.65, 9.19, 10.6], [1.76, 6.52, 7.26], [1.86, 0.71, 10.81], [8.29, 4.79, 2.2], [6.8, 5.81, 8.22], [4.21, 0.63, 9.58], [11.18, 1.57, 8.64], [9.34, 10.81, 9.27], [4.56, 7.28, 9.65], [0.34, 10.78, 4.86], [9.56, 1.97, 10.51], [1.14, 3.18, 10.75], [9.88, 7.29, 1.43], [4.8, 2.06, 6.46], [2.21, 4.13, 5.46], [0.9, 6.62, 9.75], [7.54, 8.07, 2.44], [7.37, 8.56, 4.99], [2.22, 7.99, 0.94], [9.64, 3.01, 4.89], [5.64, 1.26, 4.05], [4.08, 9.62, 0.11], [0.68, 2.1, 5.93], [0.5, 1.47, 3.21], [2.25, 0.28, 6.45], [10.25, 9.6, 6.48], [0.01, 4.72, 8.04], [10.56, 3.55, 2.06], [3.53, 9.91, 4.47], [0.61, 9.61, 11.11], [9.37, 1.09, 6.81], [5.52, 8.49, 7.32], [9.66, 9.18, 3.67], [1.87, 3.74, 2.52], [11.03, 0.69, 1.01], [3.49, 2.67, 0.74], [2.46, 6.15, 3.21], [7.32, 2.23, 5.82], [11.21, 5.22, 4.31], [0.51, 10.2, 8.49], [7.0, 3.76, 11.16], [8.69, 3.49, 8.5]], "Si": [[0.48, 6.27, 8.24], [8.81, 1.69, 5.38], [5.96, 1.3, 5.65], [2.05, 5.26, 1.92], [8.43, 8.12, 3.81]]}}, "density": {"method": "The volume that VASP's r²SCAN+rVV10 gave after the learned potential's quench.", "known_error": "It was 4% from the measured density (root mean square) in 45 oxide glasses and dense films.", "g_per_cm3": 7.33}, "thermal_conductivity": {"method": "Calculated by the harmonic theory of Allen and Feldman, in r²SCAN+rVV10 without spin, by our plane-wave PAW DFT code. That relaxed the cell's atoms again at its volume, to 0.003 eV/Å, and found its force constants by perturbation theory, at 500 eV and Γ. They were interpolated to 4×4×4 wavevectors, with the long-ranged forces of the Born charges. A mode's diffusivity sums its couplings to the others by the heat flux, and we gave that sum's delta function a Gaussian's standard deviation of 1.1 meV, which is four spacings of the lower half of the modes. The modes have Bose–Einstein statistics, and the structure is frozen at every temperature. Anharmonicity, the long free paths of sound waves, any electrons' heat and a film's interfaces are left out.", "known_error": "It usually reads low, and it failed its check on films. For about 55 bulk oxide glasses at room temperature, it gave a median 0.8 of the measured value, and 0.65 to 1.1 for eight in ten. About a quarter of those were measured as diffusivities, which we multiplied by our own heat capacities. For 19 oxide and nitride films the median was 0.8 too, but that range was 0.5 to 1.6, and it predicted the changes between one laboratory's films no better than assuming none. In–Zn and In–Ga–Zn oxides read 0.45 to 0.75, and no oxide of Hf or Zr could be checked. Other temperatures are nearly unchecked, and the cold values can be much lower still, as Si₃N₄'s was at 100 K.", "at_300_k_w_per_m_k": 0.639, "along_x_y_and_z_at_300_k_w_per_m_k": [0.581, 0.713, 0.623], "by_temperature_w_per_m_k": {"100 K": 0.322, "150 K": 0.439, "200 K": 0.527, "250 K": 0.592, "300 K": 0.639, "400 K": 0.699, "500 K": 0.733, "600 K": 0.754}}, "dielectric_response": {"method": "Perturbation theory in r²SCAN+rVV10 by our DFT code, on a shifted 2×2×2 mesh, with the ions' part from the harmonic modes at Γ. One soft mode can dominate that part in a cell.", "known_error": "These weren't themselves checked against measurements. In 356 oxide cells both constants were a median 2% above those of a method in VASP, whose static constant erred by about 25% against measured oxides. That one was 1.6 to 1.8 times too high for five of nine films with much La or Zr, and only 0.4 to 0.6 of the four highest measured constants, those of Nb₂O₅, SrTa₂O₆, LaLuO₃ and a bismuth borate.", "electronic_dielectric_constant": 3.67, "static_dielectric_constant": 13.5, "mean_born_charges_e": {"Al": 2.94, "Ba": 2.8, "Hf": 4.7, "O": -2.27, "Si": 3.48}}, "run_times": ["r²SCAN+rVV10 relaxation, perturbation theory with a field and Allen–Feldman sums in our DFT code (102 atoms): 845 s on 16 vCPUs (AMD EPYC)."]}